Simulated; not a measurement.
{"material": "amorphous Si₃₉B₃₅Al₂₆ oxynitride with 38% N", "family": "silicate glasses and oxynitrides", "design": {"base": "Si", "second": "Al", "second_percent": 26, "third": "B", "third_percent": 35, "fourth": null, "fourth_percent": 0, "nitrogen": 38}, "nominal_atomic_percent": {"Al": 10.72, "B": 14.44, "N": 22.33, "O": 36.43, "Si": 16.09}, "method": "One cell of this glass, which learned potentials quenched from the melt and DFT then relaxed. One cell's values scatter about the glass's. Springs kept the hot anions from pairing. So fast a quench leaves more disorder than a real glass has, and the composition may really crystallise or unmix. VASP then calculated the cells in r²SCAN+rVV10 at one k-point, without spin. A cell counts as relaxed if no force is over 0.15 eV/Å. A learned potential proposes how the ions follow a strain or a field, and directions in which it slides are pinned. That can leave one cell's modulus a fifth too high. The moduli are Voigt's averages, an upper bound. Neighbours are counted within 1.32 times the cation's usual distance to its three nearest anions, and their means are over the cations. The mean bond length averages each kind of bond's median. The formation energy is from the elements' crystals and molecules, whose runs had their own cutoff and k-meshes, with no correction. The electrons' responses are plain r²SCAN's. The spectrum is of independent electrons on a finer mesh, with the empty bands raised by HSE06's shift. Tauc's line is fitted where α is 30,000 to 200,000 per cm, and no gap is given where it ends well below the cells' lowest transitions. The index is at 633 nm, from ε∞ in a finite field, with that spectrum's dispersion.", "check_against_measurements": {"summary": "Against measurements on dense films and bulk glasses of oxides and oxynitrides, this method's mean error, and its root-mean-square error in a change, were: density 1% low and 5% (45 cases); Young's modulus 18% low and 21% (29 cases); index 1% high and 3% (34 cases); dielectric constant κ 3% low and 37% (76 cases); Tauc gap 13% low and 23% (31 cases, and 1 with no value). Over amorphous materials of all sorts, they were 1% high and 2% for 50 bond lengths, and 1% high and 13% for 53 coordination numbers. No formation energy or thermal conductivity was compared.", "properties": {"density": {"bar": "met", "least_change_taken_as_resolved": "12%"}, "Young's modulus": {"bar": "missed, with an error in a change of 21% (23% among films), against a bar of 11% and 64% for predicting no change", "least_change_taken_as_resolved": "26%"}, "refractive index": {"bar": "missed, with an error in a change of 4.1% among films, against a bar of 3.5% and 19% for predicting no change", "least_change_taken_as_resolved": "7%"}, "dielectric constant κ": {"bar": "missed, with an error in a change of 37% (45% among films), against a bar of 15% and 90% for predicting no change", "least_change_taken_as_resolved": "57%"}, "Tauc gap": {"bar": "missed, with an error in a change of 23%, against a bar of 9% and 39% for predicting no change", "least_change_taken_as_resolved": "26%"}, "mean bond length": {"bar": "missed, with an error in a change of 2.7% among films, against a bar of 2% and 22% for predicting no change", "least_change_taken_as_resolved": "4%"}, "mean coordination number": {"bar": "missed, with an error in a change of 13% (15% among films), against a bar of 10% and 69% for predicting no change", "least_change_taken_as_resolved": "17%"}}}, "caution": "Some of these results are doubtful; see the notes after them.", "atoms_in_the_cell": {"Al": 10, "B": 14, "N": 22, "O": 35, "Si": 16}, "density_g_per_cm3": 2.505, "youngs_modulus_gpa": 113.825, "mean_coordination": 3.625, "mean_bond_length_angstrom": 1.648, "formation_energy_ev_per_atom": -2.076, "static_dielectric_constant": 5.757, "refractive_index": 1.705, "tauc_gap_ev": 5.12, "bulk_modulus_gpa": 83.253, "shear_modulus_gpa": 44.738, "electronic_dielectric_constant": 2.849, "hse06_gap_between_levels_at_gamma_ev": 4.753, "failures": [], "structure_from_the_learned_potential": {"cubic_cell_side_angstrom": 10.495, "positions_angstrom": {"Al": [[6.395, 2.146, 7.105], [5.666, 5.068, 0.043], [2.009, 4.587, 6.045], [8.34, 5.503, 0.445], [8.692, 8.151, 3.486], [6.205, 5.749, 4.131], [5.174, 0.949, 3.164], [2.349, 3.01, 9.014], [9.179, 9.856, 0.984], [0.571, 6.756, 4.967]], "B": [[3.487, 6.525, 4.578], [1.198, 9.377, 2.484], [4.573, 9.163, 2.091], [7.637, 6.938, 6.398], [7.534, 1.642, 2.05], [9.002, 9.725, 8.708], [4.609, 0.043, 6.729], [7.311, 4.852, 6.718], [0.676, 1.104, 2.036], [9.921, 5.346, 7.204], [8.619, 2.027, 6.712], [10.038, 5.828, 2.456], [4.003, 1.859, 8.307], [9.843, 8.163, 6.778]], "N": [[9.595, 0.032, 9.727], [5.202, 8.131, 1.634], [5.51, 9.404, 6.604], [6.178, 1.974, 1.983], [9.715, 8.556, 8.161], [10.041, 6.749, 3.416], [4.534, 4.26, 1.232], [9.105, 9.757, 4.524], [9.855, 4.952, 1.433], [7.978, 2.25, 7.961], [8.57, 4.796, 7.482], [4.944, 5.825, 9.02], [8.179, 8.581, 1.733], [4.183, 3.237, 8.733], [1.809, 4.018, 10.442], [4.183, 2.497, 3.547], [0.216, 10.249, 1.913], [0.152, 2.073, 1.133], [0.513, 8.308, 5.976], [4.892, 1.275, 7.342], [7.073, 5.802, 5.734], [9.684, 3.185, 9.737]], "O": [[1.649, 1.415, 2.981], [9.791, 2.468, 6.219], [0.199, 5.233, 6.028], [6.171, 4.004, 7.105], [3.557, 4.922, 6.741], [7.676, 1.436, 5.818], [1.508, 3.135, 7.329], [3.693, 7.854, 4.864], [4.067, 10.243, 2.542], [8.19, 1.138, 0.894], [1.335, 9.296, 3.837], [8.77, 6.713, 9.849], [0.125, 6.015, 8.177], [4.459, 5.765, 4.121], [5.548, 8.549, 9.169], [7.696, 9.936, 8.249], [6.386, 0.055, 4.093], [6.445, 4.306, 3.228], [2.501, 6.161, 1.347], [7.329, 4.299, 9.965], [3.664, 7.628, 7.474], [6.814, 6.164, 1.039], [2.191, 5.988, 4.816], [2.137, 3.977, 2.569], [1.746, 3.044, 4.974], [8.321, 1.548, 3.197], [7.077, 7.19, 3.454], [8.875, 7.411, 6.037], [7.04, 7.455, 7.475], [2.841, 1.319, 8.791], [2.053, 8.614, 1.745], [0.856, 0.588, 5.791], [0.682, 7.495, 10.331], [3.224, 7.843, 9.982], [3.369, 10.133, 6.253]], "Si": [[2.119, 7.519, 0.581], [9.511, 1.577, 10.416], [8.373, 3.662, 8.795], [2.863, 4.588, 1.212], [4.366, 7.434, 8.941], [6.492, 8.912, 7.898], [0.259, 3.68, 0.558], [7.904, 0.492, 4.375], [10.103, 7.23, 9.169], [0.879, 2.149, 6.138], [2.525, 2.679, 3.46], [0.308, 9.716, 5.03], [3.994, 8.605, 6.239], [4.629, 4.589, 7.882], [6.76, 7.658, 1.84], [5.327, 3.372, 2.509]]}}, "structure_relaxed_by_dft": {"cubic_cell_side_angstrom": 10.484, "positions_angstrom": {"Al": [[6.405, 2.119, 7.097], [5.656, 5.072, 0.041], [2.006, 4.589, 6.043], [8.317, 5.5, 0.456], [8.682, 8.146, 3.486], [6.197, 5.745, 4.134], [5.176, 0.957, 3.162], [2.344, 2.996, 9.02], [9.166, 9.848, 0.981], [0.559, 6.742, 4.962]], "B": [[3.476, 6.515, 4.551], [1.209, 9.383, 2.484], [4.549, 9.153, 2.1], [7.644, 6.922, 6.383], [7.537, 1.65, 2.056], [9.0, 9.715, 8.687], [4.605, 0.044, 6.71], [7.295, 4.832, 6.711], [0.665, 1.104, 2.042], [9.91, 5.334, 7.205], [8.622, 2.033, 6.706], [10.032, 5.822, 2.459], [4.0, 1.845, 8.302], [9.846, 8.145, 6.768]], "N": [[9.586, 0.03, 9.711], [5.17, 8.111, 1.645], [5.502, 9.391, 6.569], [6.185, 1.989, 1.985], [9.71, 8.54, 8.151], [10.035, 6.758, 3.405], [4.527, 4.265, 1.235], [9.103, 9.742, 4.544], [9.826, 4.94, 1.443], [7.986, 2.243, 7.958], [8.561, 4.785, 7.468], [4.943, 5.821, 8.998], [8.158, 8.58, 1.734], [4.178, 3.226, 8.731], [1.811, 4.022, 10.436], [4.178, 2.494, 3.542], [0.213, 10.238, 1.912], [0.161, 2.069, 1.124], [0.528, 8.297, 5.974], [4.896, 1.263, 7.338], [7.048, 5.791, 5.741], [9.68, 3.194, 9.728]], "O": [[1.624, 1.423, 3.002], [9.78, 2.481, 6.183], [0.21, 5.228, 6.03], [6.165, 3.97, 7.099], [3.565, 4.904, 6.717], [7.668, 1.434, 5.81], [1.496, 3.136, 7.345], [3.677, 7.849, 4.834], [4.065, 10.248, 2.545], [8.202, 1.131, 0.905], [1.358, 9.32, 3.837], [8.76, 6.698, 9.839], [0.128, 5.998, 8.184], [4.453, 5.761, 4.089], [5.539, 8.548, 9.134], [7.695, 9.935, 8.214], [6.389, 0.05, 4.071], [6.448, 4.3, 3.235], [2.481, 6.161, 1.36], [7.309, 4.289, 9.96], [3.655, 7.618, 7.443], [6.793, 6.164, 1.043], [2.182, 5.981, 4.801], [2.124, 3.976, 2.576], [1.757, 3.04, 4.987], [8.324, 1.553, 3.205], [7.065, 7.188, 3.461], [8.9, 7.361, 6.031], [7.047, 7.461, 7.45], [2.831, 1.304, 8.785], [2.073, 8.623, 1.745], [0.854, 0.587, 5.825], [0.672, 7.497, 10.347], [3.214, 7.817, 9.958], [3.356, 10.128, 6.224]], "Si": [[2.121, 7.52, 0.587], [9.507, 1.578, 10.393], [8.362, 3.662, 8.792], [2.856, 4.589, 1.218], [4.358, 7.427, 8.912], [6.487, 8.913, 7.864], [0.261, 3.681, 0.568], [7.907, 0.488, 4.377], [10.1, 7.223, 9.169], [0.88, 2.152, 6.148], [2.518, 2.678, 3.467], [0.329, 9.708, 5.041], [3.981, 8.601, 6.208], [4.627, 4.573, 7.872], [6.734, 7.662, 1.847], [5.321, 3.377, 2.511]]}}, "notes_on_the_results": {"known_limit": "Over the 6 cells of amorphous Si₃₉B₃₅Al₂₆ oxynitride with 38% N, 5 of the 84 B atoms have only two neighbours. The learned potential's fast quench often leaves such atoms, so boron's coordination here, and the properties that depend on it, needn't be a real glass's."}, "run_times": ["melt and quench on the learned potential PET-MAD-S 1.6 (with VASP's single points, to correct its pressure), 6 runs (97 atoms): 2,641 to 3,030 s each on 4 vCPUs (Intel Xeon).", "r²SCAN+rVV10 relaxation in VASP, 6 runs (97 atoms): 181 to 498 s each on 16 vCPUs (AMD EPYC, Intel Xeon).", "r²SCAN response to a field in VASP, 4 runs (97 atoms): 678 to 1,167 s each on 16 vCPUs (AMD EPYC, Intel Xeon).", "r²SCAN+rVV10 force constants in VASP, 4 runs (97 atoms): 497 to 1,034 s each on 16 vCPUs (AMD EPYC).", "r²SCAN+rVV10 elastic constants in VASP, 6 runs (97 atoms): 562 to 847 s each on 16 vCPUs (AMD EPYC, Intel Xeon).", "HSE06 levels in VASP, 4 runs (97 atoms): 65 to 126 s each on 16 vCPUs (AMD EPYC, Intel Xeon).", "r²SCAN optical spectrum in VASP, 4 runs (97 atoms): 298 to 647 s each on 16 vCPUs (AMD EPYC)."]}